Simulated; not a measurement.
{"formula": "La2Ir3Al5", "space_group": "Ibam", "property": "Mössbauer parameters", "of": {"nucleus": "193Ir"}, "method": {"name": "r²SCAN", "program": "dft", "known_error": "These runs use's own PAW data, which differ from the ground state's."}, "notes": ["Spin–orbit coupling is left out, which can move the gradients at and beside Ir. In our tests it moved some heavy elements' by next to nothing, and Bi's in Bi₂Se₃ by over half."], "structure": {"cell": {"a": 10.325, "b": 12.699, "c": 5.83}, "sites": [["La", "8j", 0.2257, 0.3603, 0], ["Ir", "4a", 0, 0, 0.25], ["Ir", "8j", 0.1021, 0.644, 0], ["Al", "4b", 0.5, 0, 0.25], ["Al", "8g", 0, 0.211, 0.25], ["Al", "8j", 0.163, 0.0891, 0]], "relaxed_in": "r²SCAN", "starting_structure": "a calculated one from the Alexandria database"}, "values": {"sites": {"Ir1": {"isomer_shift_mm_per_s": 0.15, "quadrupole_splitting_mm_per_s": -1.7, "Vzz_1e21_V_per_m2": -10.7, "asymmetry": 0.41, "Vzz_axis": "along c"}, "Ir2": {"isomer_shift_mm_per_s": 1.0, "quadrupole_splitting_mm_per_s": -3.8, "Vzz_1e21_V_per_m2": -22.9, "asymmetry": 0.68, "Vzz_axis": "at 50° to its shortest bond (to Al)"}}, "mean_isomer_shift_mm_per_s": 0.71}, "ground_state": {"method": "r²SCAN", "program": "dft", "energy_above_hull_meV_per_atom": 32, "magnetic_order": "none"}, "notes_on_the_results": {"notes": ["The parameters are for atoms at rest. Velocities are for the γ ray of 73 keV. The splitting has the sign of eQVzz, for the ground level's tabulated quadrupole moment Q of +751 mb (Stone, IAEA, INDC(NDS)-0833, 2021). A site's number counts its element's sites in the structure's order.", "By Löwdin's projections in the DFT code, Ir1's d orbitals hold 8.11 electrons, and dxy + dx²−y² − (dxz + dyz)/2 − dz² is +0.01, with z along the axis of Vzz; Ir2's d orbitals hold 8.17 electrons, and dxy + dx²−y² − (dxz + dyz)/2 − dz² is +0.10, with z along the axis of Vzz. These counts move charge from anions to cations, so they compare only between sites with like neighbours, and to about 0.03 electron. A positive imbalance makes Vzz more positive, but uneven p orbitals, which aren't counted, often outweigh it.", "The isomer shift is against Ir metal, from the density at the nucleus by a straight line that is fitted to the measured shifts of 7 sites. So few sites make the known error itself unsure, and five of them are complex ions, which we calculated in salts of our own choice."]}, "run_times": {"this_property": ["r²SCAN single point with electric field gradients (20 atoms, 540 k-points): 3.8 min on 4 vCPUs (Intel Xeon).", "r²SCAN single point with electric field gradients on a coarser k-mesh as a check (20 atoms, 288 k-points): 1.9 min on 4 vCPUs (Intel Xeon).", "r²SCAN single point (20 atoms, 288 k-points): 11 s on 16 vCPUs (AMD EPYC).", "Together these used 26 vCPU-minutes."]}}